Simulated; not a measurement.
{"formula": "Ba6Mn5O16", "space_group": "Cmce", "property": "dielectric response", "method": {"name": "r²SCAN+U (U = 1.7 eV on Mn) finite displacements for the vibrations and the Born charges, by forces and Berry phases, and HSE06 perturbation theory for the electronic permittivity, at 0 K, in its magnetic order", "program": "dft", "known_error": "In our tests of this method on magnetic insulators in which HSE06 gave a value, most of them with a U, the electronic permittivity was typically 5% from the measured one (12 crystals, whose mean errors reached 10%), and the static one typically 7% (15, many measured at room temperature, whose mean errors reached 21%)."}, "notes": ["Perturbation theory here doesn't take r²SCAN with spin, so the electronic permittivity is HSE06's, on the same structure.", "The indices and the reflectance, at normal incidence, hold well below the gap and above the vibrations, and the polarisability is by Clausius and Mossotti's relation. A single permittivity is a mean over directions, and the single index and the reflectance follow from the mean electronic permittivity. The principal indices are listed lowest first, and the birefringence is their spread.", "Tensors have x along a and y in the plane of a and b, and a Born tensor is that of the atom at its site's listed position, with a row for each direction of the field. An element's sites are numbered in the structure's order.", "The listed frequencies are harmonic, at Γ and transverse, with each degenerate set given once. Stability away from Γ wasn't calculated.", "The remaining notes are on the crystal's structure and ground state.", "In our tests on oxides, the gap in r²SCAN with a U missed measured ones by 0.5 eV on average, and was about as often too wide as too narrow.", "r²SCAN+U can choose the wrong magnetic order, or give one to a crystal that really has none."], "caution": "The crystal's structure or ground state is in some doubt; see the notes after the results.", "structure": {"cell": {"a": 5.716, "b": 13.167, "c": 20.071}, "sites": [["Ba", "8f", 0, 0.0838, 0.322], ["Ba", "8f", 0, 0.1239, 0.8363], ["Ba", "8f", 0, 0.1452, 0.5222], ["Mn", "4a", 0, 0, 0], ["Mn", "8f", 0, 0.121, 0.0928], ["Mn", "8f", 0, 0.2543, 0.6885], ["O", "8e", 0.25, 0.2399, 0.25], ["O", "8f", 0, 0.0891, 0.1841], ["O", "8f", 0, 0.1169, 0.684], ["O", "8f", 0, 0.1451, 0.9984], ["O", "16g", 0.2164, 0.2241, 0.1151], ["O", "16g", 0.2232, 0.0183, 0.069]], "relaxed_in": "r²SCAN+U (U = 1.7 eV on Mn)", "starting_structure": "a measured one from the Crystallography Open Database"}, "values": {"static_permittivity": 18.8, "electronic_permittivity": 4.63, "ionic_permittivity": 14.1, "refractive_index": 2.15, "principal_refractive_indices": [2.056, 2.163, 2.233], "birefringence": 0.177, "reflectance_below_the_gap": 0.134, "electronic_polarisability_Å3_per_formula_unit": 49.4, "static_permittivity_tensor": [[14.7, 0, 0], [0, 15.8, 0], [0, 0, 25.8]], "electronic_permittivity_tensor": [[4.23, 0, 0], [0, 4.68, 0], [0, 0, 4.99]], "born_charges_e": [{"site": "Ba1", "mean": 2.95, "tensor": [[3.17, 0, 0], [0, 2.92, -0.07], [0, -0.34, 2.75]]}, {"site": "Ba2", "mean": 2.91, "tensor": [[2.93, 0, 0], [0, 3.19, -0.82], [0, -0.55, 2.61]]}, {"site": "Ba3", "mean": 2.98, "tensor": [[3.04, 0, 0], [0, 3.21, 0.85], [0, 0.38, 2.7]]}, {"site": "Mn1", "mean": 3.35, "tensor": [[2.16, 0, 0], [0, 3.4, 1.16], [0, 2.14, 4.47]]}, {"site": "Mn2", "mean": 3.31, "tensor": [[1.94, 0, 0], [0, 3.44, 1.11], [0, 2.19, 4.56]]}, {"site": "Mn3", "mean": 4.23, "tensor": [[4.25, 0, 0], [0, 3.63, -0.53], [0, -0.85, 4.81]]}, {"site": "O1", "mean": -2.7, "tensor": [[-3.56, 0, -1.77], [0, -1.24, 0], [-2.03, 0, -3.31]]}, {"site": "O2", "mean": -2.32, "tensor": [[-1.43, 0, 0], [0, -2.53, 0.12], [0, -0.08, -3.0]]}, {"site": "O3", "mean": -2.28, "tensor": [[-1.71, 0, 0], [0, -3.63, -0.15], [0, -0.01, -1.51]]}, {"site": "O4", "mean": -2.15, "tensor": [[-1.25, 0, 0], [0, -2.64, 0.17], [0, -0.4, -2.57]]}, {"site": "O5", "mean": -2.14, "tensor": [[-2.15, -0.31, 0.2], [-0.49, -2.04, -0.15], [0.1, -0.71, -2.24]]}, {"site": "O6", "mean": -2.16, "tensor": [[-2.08, 0.42, -0.32], [0.44, -1.99, -0.33], [-0.28, -0.84, -2.39]]}], "infrared_active_frequencies_cm-1": [49, 64, 64, 74, 80, 80, 83, 94, 106, 114, 118, 127, 127, 135, 137, 148, 152, 154, 163, 191, 198, 212, 213, 229, 246, 257, 265, 287, 291, 303, 317, 350, 356, 356, 375, 382, 385, 404, 414, 415, 417, 420, 427, 439, 442, 449, 459, 464, 513, 516, 537, 542, 565, 566, 582, 588, 589, 592, 595, 631, 637, 642, 645, 660, 729], "permittivity_that_each_adds": [0.0, 0.01, 2.78, 0.04, 0.38, 0.1, 0.0, 0.28, 0.21, 0.0, 0.22, 0.36, 0.32, 0.62, 0.6, 0.51, 0.56, 1.62, 0.97, 0.04, 0.02, 0.23, 0.01, 0.01, 0.01, 0.0, 0.02, 0.02, 0.05, 0.16, 0.0, 0.92, 0.09, 0.01, 0.12, 0.01, 0.88, 0.06, 0.05, 0.04, 0.0, 0.05, 0.09, 0.0, 0.08, 0.0, 0.0, 0.02, 0.08, 0.32, 0.08, 0.26, 0.02, 0.0, 0.21, 0.14, 0.24, 0.0, 0.04, 0.01, 0.06, 0.02, 0.0, 0.0, 0.04], "other_optical_frequencies_cm-1": [42, 48, 55, 55, 63, 73, 76, 82, 82, 88, 97, 100, 105, 110, 113, 116, 117, 120, 121, 123, 133, 134, 144, 151, 153, 158, 158, 171, 172, 175, 177, 182, 193, 202, 218, 223, 239, 246, 255, 274, 282, 285, 288, 288, 297, 303, 321, 326, 332, 339, 344, 351, 365, 379, 393, 400, 400, 406, 410, 413, 414, 416, 420, 422, 424, 434, 434, 435, 440, 440, 453, 458, 488, 515, 537, 537, 539, 541, 542, 555, 560, 572, 574, 581, 582, 590, 598, 608, 610, 628, 632, 661, 668, 748], "highest_polar_longitudinal_frequency_cm-1": 752}, "ground_state": {"method": "r²SCAN+U", "program": "dft", "energy_above_hull_meV_per_atom": 0, "magnetic_order": "antiferromagnetic"}, "notes_on_the_results": {"notes": ["Of the 14.1 that the ions add to the mean permittivity, 2.78 comes from the vibration at 64 cm⁻¹ (kinetic energy 67% Ba, 19% O and 14% Mn) and 1.62 from that at 154 cm⁻¹ (38% Ba, 34% O and 28% Mn). The polar vibrations' mean frequency, weighted by what each adds and taken over inverse squares, is 112 cm⁻¹.", "The lowest optical vibration's kinetic energy is 60% Ba, 21% O and 19% Mn, and the highest one's 92% O.", "The structure's symmetry forbids piezoelectricity.", "For comparison, the crystal was relaxed again and calculated wholly in PBEsol, with a U of 3.9 eV on Mn. Its volume there is 1.9% smaller. Its gap on the k-mesh is then 2.10 eV. That gives a mean electronic permittivity of 5.40 and a static one of 20.2, with the lowest vibration at 39 cm⁻¹. That relaxation, and any run in PBEsol with phonons or Berry phases, count in this record's times, but not in its values.", "The remaining notes are on the crystal's structure and ground state.", "In rougher runs, whose k-points may differ, another magnetic order lies only 1.4 meV per Mn above the one that is given, and has a gap in r²SCAN+U that is about 0.3 eV narrower."]}, "run_times": {"this_property": ["r²SCAN+U finite-difference Γ-point phonons with their ground state (108 atoms, 12 k-points, spin-polarised): 2.6 h on 16 vCPUs (Intel Xeon).", "r²SCAN+U single point with Berry-phase polarisation, 50 runs (108 atoms, 30 k-points, spin-polarised): 2.5 to 13 min each on 16 vCPUs, summing to 6.5 h.", "HSE06 single point (108 atoms, 4 k-points, spin-polarised): 9.0 min on 16 vCPUs (Intel Xeon).", "HSE06 DFPT permittivity and Born charges with their ground state (108 atoms, 4 k-points, further k-points of its own for the field's response, spin-polarised): 69 min on 32 vCPUs (Intel Xeon).", "PBEsol+U single point, 2 runs (108 atoms, spin-polarised): 55 s (8 k-points) and 2.1 min (36 k-points) on 16 vCPUs (Intel Xeon).", "PBEsol+U relaxation (108 atoms, 8 k-points, spin-polarised, 7 steps): 1.7 min on 16 vCPUs (Intel Xeon).", "PBEsol+U single point with band energies, 2 runs (108 atoms, 36 k-points, spin-polarised): 3.6 min (bands at 16 k-points) and 8.0 min (bands at 47 k-points) on 16 vCPUs (Intel Xeon).", "PBEsol+U DFPT Γ-point phonons, permittivity and Born charges with their ground state (108 atoms, 12 k-points, further k-points of its own for the field's response, spin-polarised): 1.7 h on 16 vCPUs (Intel Xeon).", "Together these used 216 vCPU-hours."]}}